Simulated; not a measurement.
{"series": "Ta adatoms at steps of Ni", "what_changes": "the step", "about": "These values are gathered from the members' own records, and the series may have further members that aren't given here. A pair of members is compared in the methods that have both. The methods disagree on it if two put it in opposite orders, each by more than any stated margin, and it's otherwise too close to tell if one is within that margin. Signs are counted likewise. A percentage is null where the mean size is within the margin. Agreement between methods doesn't show that they're right.", "quantities": [{"quantity": "barrier for hopping along the step's foot, in eV", "methods_and_checks": ["Plane-wave PAW in the DFT code. Sites and paths were searched on a learned potential that was corrected to each member's first method, and were converged in every semilocal one, while any hybrid's values are single points. The steps lie only four to six rows apart, and wider terraces weren't tried. That, the slab's thinness and its k-mesh can each move a small value by a large part of itself. A barrier for hopping is the highest saddle on the lowest route that was found from the adatom's lowest site to a copy of it, less that site's energy. Against 5 measured barriers along steps, r²SCAN+rVV10's median error is 35% (0.27 eV), and against 10 measured Ehrlich–Schwoebel barriers it is 0.15 eV (120% of their mean size), with 0.68 eV the worst. PBEsol's are 39% and 136%, and RPBE's 30% and 98%. Always guessing the median measured value would err by 18% and 0.05 eV (44%), so both miss our marks. It was noticed afterwards that one measured descent probably counts from a trap at the step's brink. Counted so, r²SCAN+rVV10's median error falls to 0.10 eV (85%), which still misses. Real steps have kinks, at which descent can be easier."], "members": [{"member": "a B step (with a triangular microfacet) of Ni(111)", "note": "Its own record lists a doubt, and the adatom is only metastable on the surface.", "RPBE": 0.351, "r²SCAN+rVV10": 0.351}, {"member": "a close-packed step of Ni(100)", "note": "Its own record lists a doubt, and the adatom is only metastable on the surface.", "RPBE": 0.505, "r²SCAN+rVV10": 0.505}, {"member": "an A step (with a square microfacet) of Ni(111)", "note": "Its own record lists a doubt, and the adatom is only metastable on the surface.", "RPBE": 0.432, "r²SCAN+rVV10": 0.37}], "agreement": {"margin": 0.02, "r²SCAN+rVV10 against RPBE": {"on_each_member's_sign": {"agree": 3, "disagree": 0}, "on_each_pair's_order": {"agree": 2, "disagree": 0, "too_close_to_tell": 1}, "mean_difference": -0.0207, "mean_absolute_difference_as_percent_of_the_mean_size": 4.8, "mean_absolute_difference_in_changes_between_members_as_percent_of_their_mean_size": 40.3}}}, {"quantity": "Ehrlich–Schwoebel barrier, by a hop, in eV", "methods_and_checks": ["Plane-wave PAW in the DFT code. Sites and paths were searched on a learned potential that was corrected to each member's first method, and were converged in every semilocal one, while any hybrid's values are single points. The steps lie only four to six rows apart, and wider terraces weren't tried. That, the slab's thinness and its k-mesh can each move a small value by a large part of itself. An Ehrlich–Schwoebel barrier is the descent's saddle less that of the terrace's hop. Against 5 measured barriers along steps, r²SCAN+rVV10's median error is 35% (0.27 eV), and against 10 measured Ehrlich–Schwoebel barriers it is 0.15 eV (120% of their mean size), with 0.68 eV the worst. PBEsol's are 39% and 136%, and RPBE's 30% and 98%. Always guessing the median measured value would err by 18% and 0.05 eV (44%), so both miss our marks. It was noticed afterwards that one measured descent probably counts from a trap at the step's brink. Counted so, r²SCAN+rVV10's median error falls to 0.10 eV (85%), which still misses. Real steps have kinks, at which descent can be easier."], "members": [{"member": "a B step (with a triangular microfacet) of Ni(111)", "note": "Its own record lists a doubt, and the adatom is only metastable on the surface.", "RPBE": 1.265}, {"member": "a close-packed step of Ni(100)", "note": "Its own record lists a doubt, and the adatom is only metastable on the surface.", "RPBE": 1.034, "r²SCAN+rVV10": 1.305}, {"member": "an A step (with a square microfacet) of Ni(111)", "note": "Its own record lists a doubt, and the adatom is only metastable on the surface.", "RPBE": 1.327}]}, {"quantity": "Ehrlich–Schwoebel barrier, by exchange, in eV", "methods_and_checks": ["Plane-wave PAW in the DFT code. Sites and paths were searched on a learned potential that was corrected to each member's first method, and were converged in every semilocal one, while any hybrid's values are single points. The steps lie only four to six rows apart, and wider terraces weren't tried. That, the slab's thinness and its k-mesh can each move a small value by a large part of itself. An Ehrlich–Schwoebel barrier is the descent's saddle less that of the terrace's hop. Against 5 measured barriers along steps, r²SCAN+rVV10's median error is 35% (0.27 eV), and against 10 measured Ehrlich–Schwoebel barriers it is 0.15 eV (120% of their mean size), with 0.68 eV the worst. PBEsol's are 39% and 136%, and RPBE's 30% and 98%. Always guessing the median measured value would err by 18% and 0.05 eV (44%), so both miss our marks. It was noticed afterwards that one measured descent probably counts from a trap at the step's brink. Counted so, r²SCAN+rVV10's median error falls to 0.10 eV (85%), which still misses. Real steps have kinks, at which descent can be easier."], "members": [{"member": "a B step (with a triangular microfacet) of Ni(111)", "note": "Its own record lists a doubt, and the adatom is only metastable on the surface."}, {"member": "a close-packed step of Ni(100)", "note": "Its own record lists a doubt, and the adatom is only metastable on the surface.", "RPBE": -0.461, "r²SCAN+rVV10": -0.132}, {"member": "an A step (with a square microfacet) of Ni(111)", "note": "Its own record lists a doubt, and the adatom is only metastable on the surface.", "RPBE": -0.04}]}, {"quantity": "energy at the step's foot, from the terrace, in eV", "methods_and_checks": ["Plane-wave PAW in the DFT code. Sites and paths were searched on a learned potential that was corrected to each member's first method, and were converged in every semilocal one, while any hybrid's values are single points. The steps lie only four to six rows apart, and wider terraces weren't tried. That, the slab's thinness and its k-mesh can each move a small value by a large part of itself. It is negative where the step's foot binds the adatom more strongly than the terrace does. It wasn't checked against measurements."], "members": [{"member": "a B step (with a triangular microfacet) of Ni(111)", "note": "Its own record lists a doubt, and the adatom is only metastable on the surface.", "RPBE": -1.152}, {"member": "a close-packed step of Ni(100)", "note": "Its own record lists a doubt, and the adatom is only metastable on the surface.", "RPBE": -0.602, "r²SCAN+rVV10": -0.564}, {"member": "an A step (with a square microfacet) of Ni(111)", "note": "Its own record lists a doubt, and the adatom is only metastable on the surface.", "RPBE": -1.318}]}, {"quantity": "adsorption energy at the step's foot, in eV", "methods_and_checks": ["Plane-wave PAW in the DFT code. Sites and paths were searched on a learned potential that was corrected to each member's first method, and were converged in every semilocal one, while any hybrid's values are single points. The steps lie only four to six rows apart, and wider terraces weren't tried. That, the slab's thinness and its k-mesh can each move a small value by a large part of itself. An adsorption energy is from the clean slab and the free atom, and is negative where the atom binds. Against 26 measured adsorption energies of metal atoms, nearly all on metals, r²SCAN+rVV10's median error is 26% (0.53 eV; always guessing the measured median gives 15%), and it binds too strongly in 21. That misses our mark of 10%."], "members": [{"member": "a B step (with a triangular microfacet) of Ni(111)", "note": "Its own record lists a doubt, and the adatom is only metastable on the surface.", "RPBE": -6.996, "r²SCAN+rVV10": -7.561}, {"member": "a close-packed step of Ni(100)", "note": "Its own record lists a doubt, and the adatom is only metastable on the surface.", "RPBE": -7.183, "r²SCAN+rVV10": -7.772}, {"member": "an A step (with a square microfacet) of Ni(111)", "note": "Its own record lists a doubt, and the adatom is only metastable on the surface.", "RPBE": -7.168, "r²SCAN+rVV10": -7.733}], "agreement": {"margin": 0.02, "r²SCAN+rVV10 against RPBE": {"on_each_member's_sign": {"agree": 3, "disagree": 0}, "on_each_pair's_order": {"agree": 2, "disagree": 0, "too_close_to_tell": 1}, "mean_difference": -0.573, "mean_absolute_difference_as_percent_of_the_mean_size": 8.1, "mean_absolute_difference_in_changes_between_members_as_percent_of_their_mean_size": 12.8}}}]}